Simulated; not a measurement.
{"formula": "Cd3Te2Se", "space_group": "Cc", "property": "point defect", "of": {"defect": "Te vacancy", "site": ["Te", "4a", 0.3844, 0.2533, 0.6368]}, "method": {"name": "HSE06 supercell at one k-point, with the atoms held where r²SCAN+rVV10 left them after a search in PBEsol, and corrected for its size", "program": "VASP 6.6.1, with our DFT code for the band gap and the permittivities, and pydefect 0.10.1 for the correction", "known_error": "Seven anion vacancies' levels were 0.5 eV from measured ones on average."}, "notes": ["The remaining notes are on the crystal's structure and ground state.", "Without spin–orbit coupling, a narrow gap in r²SCAN+rVV10 of a compound of Sb, Te, Hg or Tl can be too wide as well as too narrow.", "With spin–orbit coupling a gap in r²SCAN+rVV10 is usually too narrow, so it needn't be nearer the real one than the gap without."], "caution": "Some of these results are doubtful; see the notes after them.", "values": {"host_band_gap_eV": 1.47, "stable_charges": [2, 0], "further_charges_may_be_stable": true, "transition_levels": [{"charges": "+2/0", "above_valence_band_eV": 1.03, "below_conduction_band_eV": 0.44}]}, "structure": {"cell": {"a": 7.808, "b": 13.531, "c": 7.801, "beta": 109.37}, "sites": [["Cd", "4a", 0, 0.0756, 0], ["Cd", "4a", 0.0038, 0.2404, 0.5182], ["Cd", "4a", 0.0236, 0.4164, 0.0196], ["Te", "4a", 0.3831, 0.0846, 0.1373], ["Te", "4a", 0.3844, 0.2533, 0.6368], ["Se", "4a", 0.3839, 0.42, 0.138]], "relaxed_in": "r²SCAN+rVV10", "starting_structure": "a calculated one from the Alexandria database"}, "ground_state": {"method": "r²SCAN+rVV10", "program": "our DFT code", "energy_above_hull_meV_per_atom": 7, "magnetic_order": "none"}, "notes_on_the_results": {"notes": ["Charges from +2 to 0 were calculated, in a supercell of 48 atoms whose images lie 11.9 Å apart. There, at one mean-value k-point, away from Γ, VASP relaxed eight defect structures with PBEsol, and then, with r²SCAN+rVV10, the best at each charge that the defect held. A relaxation stops, often at its first step in the second functional, once it is predicted to gain under 4 meV more in the first or 8 meV in the second, and that gain is counted. One that runs out of steps may have up to 50 meV left. The size correction (after Kumagai and Oba) uses a static permittivity of 10.4. Of two sites it is on the one that is lowest at a charge of +2, by 0.00 eV in PBEsol. Its other charges were started only there, and on another site its levels may differ.", "VASP then ran HSE06 on three of the defect's structures and on the perfect cell, with the atoms held. Those are the states that were stable in r²SCAN or might become so, and the hybrid hasn't tested any other charge. The valence-band top is the perfect cell's highest level, moved by r²SCAN's step from its k-point to the true top, and the gap of 1.5 eV is HSE06's by our DFT code. These values leave out spin–orbit coupling, which narrows the ground state's gap by 0.21 eV.", "As the Fermi level rises through the gap, the defect's charge goes from +2 to 0. (+2/0) lies 1.03 eV above the valence-band top and 0.44 eV below the conduction-band bottom. It takes more than one electron at once (negative U), and there the charge +1 lies 0.39 eV higher by a hydrogen-like estimate. No negative state was found to be stable in the gap.", "Counting from the valence-band top, the study from r²SCAN+rVV10's energies, in the same gap, has (+2/0) at 0.80 eV.", "At a charge of +2, its 4 nearest Cd (at first 2.81 Å away) move about 0.65 Å outwards. At a charge of 0, its 4 nearest Cd (at first 2.81 Å away) move by up to 0.5 Å outwards and 0.9 Å inwards.", "No run was made at a negative charge, since the search stops where PBEsol shows no level of the defect's own for more electrons, so such a state isn't ruled out."]}, "run_times": {"this_property": ["Our DFT code, r²SCAN single point, 2 runs (12 atoms): 49 s (3×3×3 k-mesh) and 52 s (108 k-points) on 4 vCPUs.", "Our DFT code, r²SCAN single point with band energies, 2 runs (12 atoms, 3×3×3 k-mesh): 15 s (bands at 5 k-points) and 65 s (bands at 80 k-points) on 4 vCPUs.", "Our DFT code, HSE06 single point (12 atoms, 36 k-points): 3.1 min on 16 vCPUs (AMD EPYC).", "Our DFT code, r²SCAN single point with band energies (12 atoms, 60 k-points, bands at 4 k-points): 60 s on 4 vCPUs (Intel Xeon Platinum 8259CL).", "Our DFT code, r²SCAN DFPT Γ-point phonons, permittivity and Born charges with their ground state (12 atoms, 4×4×4 k-mesh, 6×6×6 k-mesh for the density and further k-points of its own for the field's response): 17 s on one H100 GPU.", "pydefect, finite-size charge corrections, 9 runs: 2 s each on 4 vCPUs (Intel Xeon), summing to 18 s.", "Its runs, timed or not, include those on the perfect crystal, and the semilocal search for the defect's structures."]}}